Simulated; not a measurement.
{"step": "N2H4* → 2 NH2*", "covered_by": "Cl*, 8 in the cell, or 7.2 a nm²", "face": "Mo(321)", "about": "Part of a network of reactions for the thermal atomic layer deposition of Mo on itself. The slab was cut from the crystal at rev-vdW-DF2's lattice (a = 3.149 Å), and is 8.2 Å thick, with its lowest 45% of atoms held. It has narrow (110) terraces, between close-packed steps. In rev-vdW-DF2's tests of this slab with Cl, CO and an adatom, a finer k-mesh than the energies' moved an energy of adsorption by up to 0.02 eV (0.9%), a wider cell (where the site was the same) by 0.010 eV (0.5%), and more held layers by 0.007 eV (0.4%), where the percentages are of those energies' mean size.", "method": "Plane-wave PAW DFT in our DFT code. rev-vdW-DF2 made the structures and vibrations, from starts that learned potentials proposed, and r²SCAN+rVV10, optB88-vdW and RPBE are single points on those structures. optB88-vdW is close kin to rev-vdW-DF2, so their agreement shows little. RPBE has no dispersion, so it binds large fragments too weakly, to the slab and to each other. A star marks what is adsorbed. Energies are electronic, with no zero-point energy unless they say so. PET-MAD ran with D3 dispersion. The slab is Mo66, with its lowest 30 atoms held, in a cell of 1.11 nm² by 25 Å, with a dipole correction. Its k-mesh is 2×2 shifted for structures and 3×3 for energies, which are extrapolated from a Gaussian smearing of 0.2 eV. Each energy had a search for lower electronic states. rev-vdW-DF2's also tested for a magnet, and the other methods have spin only where it found one. In a bond or a structure the slab's atoms are marked (s) and the layer's (l), and z is from the slab's highest atom under the layer alone. Atoms count as bonded within 1.22 times the sum of their covalent radii plus 0.1 Å, and hollows of different stacking aren't told apart. Wavenumbers are with the slab held still, so by the reduced mass the stretch of a bond to one of its atoms is too low, by up to about half where that atom is much the lighter. The layer is held still too, so the stretch of a heavy atom's bond to one of its light atoms can be several times too low. The layer's copies are spectators, and whatever the equation names is added to them. Every structure has that same count, which stay whole on the slab but are arranged anew, and its energy is taken against the layer alone, as its own search arranged it, which needn't be the lowest way. What is added can squeeze the spectators into the rest of a small cell, which can cost more than on a wide face at this coverage. Only a metal atom that is added, bare or in a complex, may bond to spectators, and not if one of its ligands is their like. Any other bond to one counts as another species, and so as another step. Whether such a layer would form, or last at a process's temperature, isn't tested here. Each reactant and product is at its lowest found, in a cell of its own with the whole layer.", "the_layer_alone_in_rev-vdW-DF2": {"copies_by_their_bonds": {"Cl to 2 Mo": 5, "Cl to 3 Mo": 3}}, "search": "The learned potential PET-MAD began 18 scans and 40 guesses with the bonds half made, tried tops in 112 further arrangements of the spectators, and refined the lowest. DFT tried 3 of its lowest paths, and a lower one may exist. Moves between sites, of the spectators too, are taken to be faster than the step.", "known_errors": ["Against 15 barriers of small molecules on Ru, Rh, Ir and NiAl, derived from measurements (three are those of functionals that match molecular beams, one of them RPBE), the mean absolute error was 0.41 eV (46% of the mean size) in rev-vdW-DF2, 0.50 (55%) in r²SCAN+rVV10, 0.35 (39%) in optB88-vdW and 0.16 (18%) in RPBE. On average rev-vdW-DF2 put the 7 from the gas 0.56 eV (77%) too low, the 5 splittings on the surface 0.29 eV (31%) too low and the 3 recombinations 0.28 eV (22%) too high. In rev-vdW-DF2, 29 differences between them of over 0.2 eV (0.87 on average) were 58% off, and 86% had the right sign. So rev-vdW-DF2 missed our pass mark (0.2 eV and 25%, with differences under 50% off and 85% right in sign). RPBE met it. Trends between faces are barely tested. No measured case had a halogen, a precursor or a large ligand, or was on Mo or a silicide.", "That check is of clean faces. Among spectators only two values were checked, water's binding among O on Ru and CO's barrier to burning among O on Rh (with 0.44 of a layer, against the measured 0.5), and the mean absolute error was 0.18 eV (20% of the mean size) in rev-vdW-DF2, 0.33 (37%) in r²SCAN+rVV10, 0.18 (21%) in optB88-vdW and 0.27 (30%) in RPBE. These are too few for a pass.", "A lower arrangement may exist. A fragment that is no step's reactant has seldom had such a start.", "Of 161 random states and tops on covered faces, a search twice as long from another seed found one lower by over 0.1 eV for 29 (18%), by 1.12 eV at most, and only a higher one for 25. It found one for 1 of the 2 that had none.", "In 14 random cases with no spin in the narrower cells, VASP's r²SCAN+rVV10 gave the saddles' heights over their two ends within 0.008 eV of this program's on average (1.0% of their mean size), and 0.04 eV at worst."], "outcome": "The top is a saddle that was converged on DFT's forces, with a negative curvature along its mode. DFT relaxations from its two sides gave the structures before and after it. Those could stop at 0.05 eV/Å, so either may be a shelf and no true minimum.", "top_above_the_reactants_eV": {"covered": {"rev-vdW-DF2": 0.54, "r²SCAN+rVV10": 0.64, "optB88-vdW": 0.55, "RPBE": 0.7, "range": "0.16 eV, 26% of their mean size (0.10 eV without RPBE)"}, "clean": {"rev-vdW-DF2": 0.15, "r²SCAN+rVV10": 0.21, "optB88-vdW": 0.12, "RPBE": 0.12}}, "top_above_the_free_molecule_eV": {"covered": {"rev-vdW-DF2": -1.25, "r²SCAN+rVV10": -1.3, "optB88-vdW": -1.26, "RPBE": -0.09, "range": "1.21 eV, 124% of their mean size (0.05 eV without RPBE)", "signs": "agree"}, "clean": {"rev-vdW-DF2": -1.72, "r²SCAN+rVV10": -1.85, "optB88-vdW": -1.73, "RPBE": -1.02}}, "top_above_the_products_eV": {"covered": {"rev-vdW-DF2": 3.21, "r²SCAN+rVV10": 3.54, "optB88-vdW": 3.2, "RPBE": 3.27, "range": "0.34 eV, 10% of their mean size (0.34 eV without RPBE)"}, "clean": {"rev-vdW-DF2": 3.62, "r²SCAN+rVV10": 3.94, "optB88-vdW": 3.64, "RPBE": 3.62}}, "reaction_energy_eV": {"covered": {"rev-vdW-DF2": -2.67, "r²SCAN+rVV10": -2.9, "optB88-vdW": -2.65, "RPBE": -2.57, "range": "0.33 eV, 12% of their mean size (0.25 eV without RPBE)", "signs": "agree"}, "clean": {"rev-vdW-DF2": -3.47, "r²SCAN+rVV10": -3.73, "optB88-vdW": -3.52, "RPBE": -3.5}}, "rise_of_the_top_from_the_clean_face_eV": {"rev-vdW-DF2": 0.47, "r²SCAN+rVV10": 0.54, "optB88-vdW": 0.47, "RPBE": 0.93, "range": "0.46 eV, 76% of their mean size (0.07 eV without RPBE)", "signs": "agree"}, "rates": {"about": "By transition-state theory, at kT/h over the highest in free energy of the top and the two sides, with no tunnelling, diffusion or count of equivalent paths. Where two fragments meet, a constant is per site, and is to be multiplied by both coverages. The adsorbate's atoms vibrate harmonically on a rigid slab, with imaginary modes and those under 50 cm⁻¹ raised to that, which understates the entropy of what is loosely bound. They leave out the layer's own vibrations and the entropy of its arrangements.", "°C": [200, 300, 400], "forward": {"rev-vdW-DF2_zero_point_change_to_the_top_eV": -0.12, "rev-vdW-DF2_prefactor_over_the_top_at_300_°C_per_s": "1.2e+13", "log10_rate_constant_per_s": {"rev-vdW-DF2": [8.5, 9.4, 10.0], "r²SCAN+rVV10": [7.5, 8.6, 9.3], "optB88-vdW": [8.5, 9.4, 10.0], "RPBE": [6.8, 8.0, 8.8], "range": [1.7, 1.4, 1.2], "range_without_RPBE": [1.0, 0.8, 0.7]}}, "backward": {"rev-vdW-DF2_zero_point_change_to_the_top_eV": -0.03, "rev-vdW-DF2_prefactor_over_the_top_at_300_°C_per_s": "1.3e+13", "log10_rate_constant_per_s": {"rev-vdW-DF2": [-20.8, -14.8, -10.7], "r²SCAN+rVV10": [-24.3, -17.8, -13.1], "optB88-vdW": [-20.7, -14.7, -10.6], "RPBE": [-21.5, -15.4, -11.1], "range": [3.6, 3.1, 2.5], "range_without_RPBE": [3.6, 3.1, 2.5]}}, "from_the_gas": {"about": "Of an ideal gas that is trapped at every collision, and then either leaves or takes this step, on 15 sites a nm². It assumes a free way to where the path begins, which may be a ready hole in the layer, so the real chance may be orders of magnitude lower.", "collisions_per_site_and_s_at_10_Pa": [14000.0, 13000.0, 12000.0], "log10_chance_per_collision_if_the_way_in_is_free": {"rev-vdW-DF2": [0.0, 0.0, 0.0], "r²SCAN+rVV10": [0.0, 0.0, 0.0], "optB88-vdW": [0.0, 0.0, 0.0], "RPBE": [-3.1, -3.3, -3.3], "range": [3.1, 3.3, 3.3], "range_without_RPBE": [0.0, 0.0, 0.0]}}}, "in_rev-vdW-DF2": {"apart": {"N2H4*": "N to 1 Mo (×2)", "NH2*": "N to 2 Mo"}, "along_the_path": {"before": {"eV_against_the_top_on_the_structures_mesh": -0.52, "parting_N1–N4_Å": 1.47, "bonded": "N to 1 Mo (×2)"}, "top": {"eV_against_the_top_on_the_structures_mesh": 0.0, "parting_N1–N4_Å": 1.9, "bonded": "N to 1 Mo (×2)"}, "after": {"eV_against_the_top_on_the_structures_mesh": -1.12, "parting_N1–N4_Å": 3.0, "bonded": "N to 1 Mo (×2)"}}, "at_the_top": {"bonds_to_the_slab_Å": {"N1–Mo(s)": [2.12], "N4–Mo(s)": [2.13]}, "own_bonds_Å": {"N1–H2": 1.03, "N1–H3": 1.03, "N4–H5": 1.03, "N4–H6": 1.03}, "bader_charge_e": -0.22, "bader_charges_e": {"N1": -0.89, "H2": 0.39, "H3": 0.39, "N4": -0.89, "H5": 0.4, "H6": 0.38}, "work_function_eV": {"the_layer_alone": 5.08, "with_it": 4.66}, "wavenumbers_cm-1": "517i 130 176 221 415 420 539 566 774 821 869 896 1432 1464 3264 3275 3378 3401", "to_the_nearest_spectators_Å": ["H5–Cl(l) 2.39", "H3–Cl(l) 2.40", "H2–Cl(l) 2.47"], "structure_Å": "N1 0.00 0.00 1.13; H2 -0.57 -0.82 1.37; H3 0.60 0.26 1.92; N4 -1.35 1.34 1.15; H5 -2.19 0.83 1.47; H6 -1.01 1.92 1.92; Mo(s) 0.76 0.15 -0.85; Mo(s) -1.24 2.09 -0.84; Cl(l) -4.50 0.30 1.80; Cl(l) 2.56 1.64 2.04; Cl(l) -0.74 -3.25 1.80"}}, "doubts": ["The barrier to getting through the layer from the gas has no estimate here, and may be what limits this step."], "run_times": ["a search for a fragment's layers with the learned potential PET-MAD (84 atoms): 1,745 s on 16 vCPUs (AMD EPYC).", "anneals by molecular dynamics, and relaxations with a learned potential, and not DFT (74 atoms): 164 s on one shared H100.", "relaxations with a learned potential, and not DFT (74 atoms): 1 s on one shared H100.", "rev-vdW-DF2 relaxation of a slab in our DFT code, 4 runs (74 atoms): 88 to 108 s each on 16 vCPUs (AMD EPYC).", "rev-vdW-DF2 single point on a slab in our DFT code, with a search for lower electronic states, 3 runs (74 to 80 atoms): 23 to 435 s each on 16 vCPUs (AMD EPYC).", "a search for a fragment's poses with the learned potential PET-MAD (72 atoms): 180 s on 16 vCPUs (AMD EPYC).", "a search for a step's saddles with the learned potential PET-MAD, 2 runs (72 to 80 atoms): 1,104 to 1,630 s each on 16 vCPUs (AMD EPYC, Intel Xeon).", "a search for a fragment's poses among spectators with the learned potential PET-MAD (80 atoms): 274 s on 16 vCPUs (AMD EPYC).", "rev-vdW-DF2 search for a saddle and its ends in our DFT code, with the learned potential PET-MAD choosing the steps (80 atoms): 2,070 s on 16 vCPUs (Intel Xeon).", "r²SCAN+rVV10 single point on a slab in our DFT code, with a search for lower electronic states, 2 runs (74 to 80 atoms): 165 to 201 s each on 16 vCPUs (AMD EPYC).", "optB88-vdW single point on a slab in our DFT code, with a search for lower electronic states, 2 runs (74 to 80 atoms): 78 to 92 s each on 16 vCPUs (AMD EPYC).", "RPBE single point on a slab in our DFT code, with a search for lower electronic states, 2 runs (74 to 80 atoms): 65 to 70 s each on 16 vCPUs (AMD EPYC).", "rev-vdW-DF2 force constants of an adsorbate by finite differences in our DFT code (80 atoms): 519 s on 16 vCPUs (AMD EPYC)."]}